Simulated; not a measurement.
{"series": "the reactions of one bond (at Sn42–Al124, one of the stack's own Al–Sn bonds) in a stack of amorphous Al₂O₃ on SnO(001), by the reagent", "what_changes": "the reagent", "about": "These values are gathered from the members' own records, and the series may have further members that aren't given here. A pair of members is compared in the methods that have both. The methods disagree on it if two put it in opposite orders, each by more than any stated margin, and it's otherwise too close to tell if one is within that margin. Signs are counted likewise. A percentage is null where the mean size is within the margin. Agreement between methods doesn't show that they're right.", "quantities": [{"quantity": "the barrier from the start, in eV", "methods_and_checks": ["Plane-wave PAW DFT, with waves that fade out about a cutoff of 510 eV and end at 561, the one k-point (¼, ¼, ¼) and 0.01 eV of Gaussian smearing. A learned potential proposed each route, and r²SCAN and HSE06 each relaxed its ends and its elastic band, unless a member's note says otherwise. The other hybrids are single points on HSE06's path, and the other functionals on r²SCAN's. Each member has its own lowest route, so the partner atoms can differ, as well as what the series changes. A route has a start and an end. Each is this route's own local minimum, with the reactants or the products side by side, and their lowest form can lie well under it. In this stack r²SCAN has rVV10 and HSE06 has D3(BJ), and the others have no dispersion. Against 10 measured activation energies of H₂'s reaction with dangling bonds and of the H's loss, with zero-point terms, HSE06 was 0.35 eV off on average (16% of their size). That missed our marks, but beat predicting no change between like cases. The others' mean misses were: HISS 0.36 eV (17%), r²SCAN 0.39 eV (18%). At the Si and Ge of a channel, its barriers counted from H₂ in the gas were on average 0.33 eV too low (21%), and its energies to free an H atom 0.48 eV too high (18%). Some of the measured barriers count from H₂ dissolved in the oxide, which could move that first error by 0.1 eV (6%) either way. Those are all in Si, SiGe, SiC or SiO₂, and no other material's, passivant's or step's energy was checked."], "members": [{"member": "H that leaves", "note": "The step is Al–H–Sn → Al–Sn + H on a nearby anion, in a cell of charge +1.", "HSE06": 0.54, "HISS": 0.65, "r²SCAN": 0.47}, {"member": "HCl", "note": "The step is Al–Sn + HCl → Al–Cl + H–Sn.", "HSE06": 1.17, "HISS": 1.26, "r²SCAN": 1.09, "RPBE": 1.01}, {"member": "HF", "note": "The step is Al–Sn + HF → Al–F + H–Sn. In HSE06 and r²SCAN an atom over 5 Å away moves by over 0.4 Å between the ends, so the energies may include a change in the stack itself. In HSE06 the path passes a well of at least 0.22 eV, so it is more than one step, and only one of its tops was climbed. In r²SCAN the path passes a well of at least 0.43 eV, so it is more than one step, and only one of its tops was climbed. HSE06's end relaxed to another structure than r²SCAN's, with an atom over 0.7 Å away, so their reaction energies and the barriers from there can't be compared.", "HSE06": 1.59, "HISS": 1.81, "r²SCAN": 1.65, "RPBE": 2.2}, {"member": "H₂", "note": "The step is Al–Sn + H₂ → Al–H + H–Sn. In r²SCAN another route's start, with the reactants placed otherwise, lies 0.08 eV under this one's, so the barrier from there is that much higher. The two paths differ in whether Sn33–O94 and Sn40–O81 change, so some of the functionals' spread may come from that. The step differs from its name, as in HSE06 H223 ends on Sn45, and not on the bond's own Sn42, while H222 bridges Sn42 and Al124.", "HSE06": 2.69, "HISS": 2.67, "r²SCAN": 2.7, "RPBE": 2.8}, {"member": "H₂O", "note": "The step is Al–Sn + H₂O → Al–OH + H–Sn. In r²SCAN the program warned that an end may lie above its minimum, which would make the barrier from it too low. HSE06 gave no path of its own. Its end relaxed to quite another structure. The hybrids' values are single points on r²SCAN's path. In r²SCAN another route's start, with the reactants placed otherwise, lies 0.72 eV under this one's, so the barrier from there is that much higher.", "HSE06": 1.93, "HISS": 2.15, "r²SCAN": 1.99, "RPBE": 2.58}, {"member": "NH₃", "note": "The step is Al–Sn + NH₃ → Al–NH₂ + H–Sn. In HSE06 and r²SCAN an atom over 5 Å away moves by over 0.4 Å between the ends, so the energies may include a change in the stack itself.", "HSE06": 2.73, "HISS": 3.01, "r²SCAN": 2.82, "RPBE": 3.25}], "agreement": {"margin": 0.05, "all methods": {"on_each_member's_sign": {"agree": 6, "disagree": 0}, "on_each_pair's_order": {"agree": 14, "disagree": 0, "too_close_to_tell": 1}}, "HISS against HSE06": {"on_each_member's_sign": {"agree": 6, "disagree": 0}, "on_each_pair's_order": {"agree": 14, "disagree": 0, "too_close_to_tell": 1}, "mean_difference": 0.15, "mean_absolute_difference_as_percent_of_the_mean_size": 8.8, "mean_absolute_difference_in_changes_between_members_as_percent_of_their_mean_size": 12.6}, "r²SCAN against HSE06": {"on_each_member's_sign": {"agree": 6, "disagree": 0}, "on_each_pair's_order": {"agree": 14, "disagree": 0, "too_close_to_tell": 1}, "mean_difference": 0.0117, "mean_absolute_difference_as_percent_of_the_mean_size": 3.5, "mean_absolute_difference_in_changes_between_members_as_percent_of_their_mean_size": 8.1}, "RPBE against HSE06": {"on_each_member's_sign": {"agree": 5, "disagree": 0}, "on_each_pair's_order": {"agree": 9, "disagree": 0, "too_close_to_tell": 1}, "mean_difference": 0.346, "mean_absolute_difference_as_percent_of_the_mean_size": 20.3, "mean_absolute_difference_in_changes_between_members_as_percent_of_their_mean_size": 50.2}}}, {"quantity": "the reverse barrier, in eV", "methods_and_checks": ["Plane-wave PAW DFT, with waves that fade out about a cutoff of 510 eV and end at 561, the one k-point (¼, ¼, ¼) and 0.01 eV of Gaussian smearing. A learned potential proposed each route, and r²SCAN and HSE06 each relaxed its ends and its elastic band, unless a member's note says otherwise. The other hybrids are single points on HSE06's path, and the other functionals on r²SCAN's. Each member has its own lowest route, so the partner atoms can differ, as well as what the series changes. A route has a start and an end. Each is this route's own local minimum, with the reactants or the products side by side, and their lowest form can lie well under it. In this stack r²SCAN has rVV10 and HSE06 has D3(BJ), and the others have no dispersion. Against 10 measured activation energies of H₂'s reaction with dangling bonds and of the H's loss, with zero-point terms, HSE06 was 0.35 eV off on average (16% of their size). That missed our marks, but beat predicting no change between like cases. The others' mean misses were: HISS 0.36 eV (17%), r²SCAN 0.39 eV (18%). At the Si and Ge of a channel, its barriers counted from H₂ in the gas were on average 0.33 eV too low (21%), and its energies to free an H atom 0.48 eV too high (18%). Some of the measured barriers count from H₂ dissolved in the oxide, which could move that first error by 0.1 eV (6%) either way. Those are all in Si, SiGe, SiC or SiO₂, and no other material's, passivant's or step's energy was checked."], "members": [{"member": "H that leaves", "note": "The step is Al–H–Sn → Al–Sn + H on a nearby anion, in a cell of charge +1.", "HSE06": 1.67, "HISS": 1.8, "r²SCAN": 1.58}, {"member": "HCl", "note": "The step is Al–Sn + HCl → Al–Cl + H–Sn.", "HSE06": 0.82, "HISS": 0.84, "r²SCAN": 0.7, "RPBE": 0.31}, {"member": "HF", "note": "The step is Al–Sn + HF → Al–F + H–Sn. The two functionals' paths differ, so only the values on HSE06's are given here. In HSE06 and r²SCAN an atom over 5 Å away moves by over 0.4 Å between the ends, so the energies may include a change in the stack itself. In HSE06 the path passes a well of at least 0.22 eV, so it is more than one step, and only one of its tops was climbed. In r²SCAN the path passes a well of at least 0.43 eV, so it is more than one step, and only one of its tops was climbed. HSE06's end relaxed to another structure than r²SCAN's, with an atom over 0.7 Å away, so their reaction energies and the barriers from there can't be compared.", "HSE06": 1.88, "HISS": 2.07}, {"member": "H₂", "note": "The step is Al–Sn + H₂ → Al–H + H–Sn. In r²SCAN another route's start, with the reactants placed otherwise, lies 0.08 eV under this one's, so the barrier from there is that much higher. The two paths differ in whether Sn33–O94 and Sn40–O81 change, so some of the functionals' spread may come from that. The step differs from its name, as in HSE06 H223 ends on Sn45, and not on the bond's own Sn42, while H222 bridges Sn42 and Al124.", "HSE06": 0.32, "HISS": 0.41, "r²SCAN": 0.21, "RPBE": 0.07}, {"member": "H₂O", "note": "The step is Al–Sn + H₂O → Al–OH + H–Sn. In r²SCAN the program warned that an end may lie above its minimum, which would make the barrier from it too low. HSE06 gave no path of its own. Its end relaxed to quite another structure. The hybrids' values are single points on r²SCAN's path. In r²SCAN another route's start, with the reactants placed otherwise, lies 0.72 eV under this one's, so the barrier from there is that much higher.", "HSE06": 1.42, "HISS": 1.62, "r²SCAN": 1.51, "RPBE": 1.64}, {"member": "NH₃", "note": "The step is Al–Sn + NH₃ → Al–NH₂ + H–Sn. In HSE06 and r²SCAN an atom over 5 Å away moves by over 0.4 Å between the ends, so the energies may include a change in the stack itself.", "HSE06": 1.61, "HISS": 1.78, "r²SCAN": 1.63, "RPBE": 1.57}], "agreement": {"margin": 0.05, "all methods": {"on_each_member's_sign": {"agree": 6, "disagree": 0}, "on_each_pair's_order": {"agree": 13, "disagree": 1, "too_close_to_tell": 1}}, "HISS against HSE06": {"on_each_member's_sign": {"agree": 6, "disagree": 0}, "on_each_pair's_order": {"agree": 14, "disagree": 0, "too_close_to_tell": 1}, "mean_difference": 0.133, "mean_absolute_difference_as_percent_of_the_mean_size": 10.4, "mean_absolute_difference_in_changes_between_members_as_percent_of_their_mean_size": 11.8}, "r²SCAN against HSE06": {"on_each_member's_sign": {"agree": 5, "disagree": 0}, "on_each_pair's_order": {"agree": 9, "disagree": 0, "too_close_to_tell": 1}, "mean_difference": -0.042, "mean_absolute_difference_as_percent_of_the_mean_size": 7.4, "mean_absolute_difference_in_changes_between_members_as_percent_of_their_mean_size": 15.8}, "RPBE against HSE06": {"on_each_member's_sign": {"agree": 4, "disagree": 0}, "on_each_pair's_order": {"agree": 5, "disagree": 1}, "mean_difference": -0.145, "mean_absolute_difference_as_percent_of_the_mean_size": 24.5, "mean_absolute_difference_in_changes_between_members_as_percent_of_their_mean_size": 53.7}}}, {"quantity": "the reaction energy, in eV", "methods_and_checks": ["Plane-wave PAW DFT, with waves that fade out about a cutoff of 510 eV and end at 561, the one k-point (¼, ¼, ¼) and 0.01 eV of Gaussian smearing. A learned potential proposed each route, and r²SCAN and HSE06 each relaxed its ends and its elastic band, unless a member's note says otherwise. The other hybrids are single points on HSE06's path, and the other functionals on r²SCAN's. Each member has its own lowest route, so the partner atoms can differ, as well as what the series changes. A route has a start and an end. Each is this route's own local minimum, with the reactants or the products side by side, and their lowest form can lie well under it. In this stack r²SCAN has rVV10 and HSE06 has D3(BJ), and the others have no dispersion. Against 10 measured activation energies of H₂'s reaction with dangling bonds and of the H's loss, with zero-point terms, HSE06 was 0.35 eV off on average (16% of their size). That missed our marks, but beat predicting no change between like cases. The others' mean misses were: HISS 0.36 eV (17%), r²SCAN 0.39 eV (18%). At the Si and Ge of a channel, its barriers counted from H₂ in the gas were on average 0.33 eV too low (21%), and its energies to free an H atom 0.48 eV too high (18%). Some of the measured barriers count from H₂ dissolved in the oxide, which could move that first error by 0.1 eV (6%) either way. Those are all in Si, SiGe, SiC or SiO₂, and no other material's, passivant's or step's energy was checked."], "members": [{"member": "H that leaves", "note": "The step is Al–H–Sn → Al–Sn + H on a nearby anion, in a cell of charge +1.", "HSE06": -1.13, "HISS": -1.14, "r²SCAN": -1.11}, {"member": "HCl", "note": "The step is Al–Sn + HCl → Al–Cl + H–Sn.", "HSE06": 0.35, "HISS": 0.42, "r²SCAN": 0.4, "RPBE": 0.7}, {"member": "HF", "note": "The step is Al–Sn + HF → Al–F + H–Sn. The two functionals' paths differ, so only the values on HSE06's are given here. In HSE06 and r²SCAN an atom over 5 Å away moves by over 0.4 Å between the ends, so the energies may include a change in the stack itself. In HSE06 the path passes a well of at least 0.22 eV, so it is more than one step, and only one of its tops was climbed. In r²SCAN the path passes a well of at least 0.43 eV, so it is more than one step, and only one of its tops was climbed. HSE06's end relaxed to another structure than r²SCAN's, with an atom over 0.7 Å away, so their reaction energies and the barriers from there can't be compared.", "HSE06": -0.29, "HISS": -0.26}, {"member": "H₂", "note": "The step is Al–Sn + H₂ → Al–H + H–Sn. In r²SCAN another route's start, with the reactants placed otherwise, lies 0.08 eV under this one's, so the barrier from there is that much higher. The two paths differ in whether Sn33–O94 and Sn40–O81 change, so some of the functionals' spread may come from that. The step differs from its name, as in HSE06 H223 ends on Sn45, and not on the bond's own Sn42, while H222 bridges Sn42 and Al124.", "HSE06": 2.37, "HISS": 2.26, "r²SCAN": 2.49, "RPBE": 2.73}, {"member": "H₂O", "note": "The step is Al–Sn + H₂O → Al–OH + H–Sn. In r²SCAN the program warned that an end may lie above its minimum, which would make the barrier from it too low. HSE06 gave no path of its own. Its end relaxed to quite another structure. The hybrids' values are single points on r²SCAN's path. In r²SCAN another route's start, with the reactants placed otherwise, lies 0.72 eV under this one's, so the barrier from there is that much higher.", "HSE06": 0.51, "HISS": 0.53, "r²SCAN": 0.48, "RPBE": 0.94}, {"member": "NH₃", "note": "The step is Al–Sn + NH₃ → Al–NH₂ + H–Sn. In HSE06 and r²SCAN an atom over 5 Å away moves by over 0.4 Å between the ends, so the energies may include a change in the stack itself.", "HSE06": 1.12, "HISS": 1.23, "r²SCAN": 1.19, "RPBE": 1.68}], "agreement": {"margin": 0.05, "all methods": {"on_each_member's_sign": {"agree": 6, "disagree": 0}, "on_each_pair's_order": {"agree": 15, "disagree": 0}}, "HISS against HSE06": {"on_each_member's_sign": {"agree": 6, "disagree": 0}, "on_each_pair's_order": {"agree": 15, "disagree": 0}, "mean_difference": 0.0183, "mean_absolute_difference_as_percent_of_the_mean_size": 6.1, "mean_absolute_difference_in_changes_between_members_as_percent_of_their_mean_size": 6.2}, "r²SCAN against HSE06": {"on_each_member's_sign": {"agree": 5, "disagree": 0}, "on_each_pair's_order": {"agree": 10, "disagree": 0}, "mean_difference": 0.046, "mean_absolute_difference_as_percent_of_the_mean_size": 5.3, "mean_absolute_difference_in_changes_between_members_as_percent_of_their_mean_size": 4.5}, "RPBE against HSE06": {"on_each_member's_sign": {"agree": 4, "disagree": 0}, "on_each_pair's_order": {"agree": 6, "disagree": 0}, "mean_difference": 0.425, "mean_absolute_difference_as_percent_of_the_mean_size": 39.1, "mean_absolute_difference_in_changes_between_members_as_percent_of_their_mean_size": 10.5}}}, {"quantity": "the top's height over the separated reactants, with the site neutral, any molecule in the gas and any carrier at the band edge of SnO, in eV", "methods_and_checks": ["Plane-wave PAW DFT, with waves that fade out about a cutoff of 510 eV and end at 561, the one k-point (¼, ¼, ¼) and 0.01 eV of Gaussian smearing. A learned potential proposed each route, and r²SCAN and HSE06 each relaxed its ends and its elastic band, unless a member's note says otherwise. The other hybrids are single points on HSE06's path, and the other functionals on r²SCAN's. Each member has its own lowest route, so the partner atoms can differ, as well as what the series changes. A route has a start and an end. Each is this route's own local minimum, with the reactants or the products side by side, and their lowest form can lie well under it. In this stack r²SCAN has rVV10 and HSE06 has D3(BJ), and the others have no dispersion. Against 10 measured activation energies of H₂'s reaction with dangling bonds and of the H's loss, with zero-point terms, HSE06 was 0.35 eV off on average (16% of their size). That missed our marks, but beat predicting no change between like cases. The others' mean misses were: HISS 0.36 eV (17%), r²SCAN 0.39 eV (18%). At the Si and Ge of a channel, its barriers counted from H₂ in the gas were on average 0.33 eV too low (21%), and its energies to free an H atom 0.48 eV too high (18%). Some of the measured barriers count from H₂ dissolved in the oxide, which could move that first error by 0.1 eV (6%) either way. Those are all in Si, SiGe, SiC or SiO₂, and no other material's, passivant's or step's energy was checked."], "members": [{"member": "HCl", "note": "The step is Al–Sn + HCl → Al–Cl + H–Sn.", "HSE06": 0.95, "HISS": 1.61, "r²SCAN": 0.94, "RPBE": 1.97}, {"member": "HF", "note": "The step is Al–Sn + HF → Al–F + H–Sn. In HSE06 and r²SCAN an atom over 5 Å away moves by over 0.4 Å between the ends, so the energies may include a change in the stack itself. In HSE06 the path passes a well of at least 0.22 eV, so it is more than one step, and only one of its tops was climbed. In r²SCAN the path passes a well of at least 0.43 eV, so it is more than one step, and only one of its tops was climbed. HSE06's end relaxed to another structure than r²SCAN's, with an atom over 0.7 Å away, so their reaction energies and the barriers from there can't be compared.", "HSE06": 1.19, "HISS": 1.62, "r²SCAN": 1.15, "RPBE": 2.31}, {"member": "H₂", "note": "The step is Al–Sn + H₂ → Al–H + H–Sn. In r²SCAN another route's start, with the reactants placed otherwise, lies 0.08 eV under this one's, so the barrier from there is that much higher. The two paths differ in whether Sn33–O94 and Sn40–O81 change, so some of the functionals' spread may come from that. The step differs from its name, as in HSE06 H223 ends on Sn45, and not on the bond's own Sn42, while H222 bridges Sn42 and Al124.", "HSE06": 2.59, "HISS": 2.75, "r²SCAN": 2.66, "RPBE": 3.11}, {"member": "H₂O", "note": "The step is Al–Sn + H₂O → Al–OH + H–Sn. In r²SCAN the program warned that an end may lie above its minimum, which would make the barrier from it too low. HSE06 gave no path of its own. Its end relaxed to quite another structure. The hybrids' values are single points on r²SCAN's path. In r²SCAN another route's start, with the reactants placed otherwise, lies 0.72 eV under this one's, so the barrier from there is that much higher.", "HSE06": 1.44, "HISS": 1.97, "r²SCAN": 1.44, "RPBE": 2.86}, {"member": "NH₃", "note": "The step is Al–Sn + NH₃ → Al–NH₂ + H–Sn. In HSE06 and r²SCAN an atom over 5 Å away moves by over 0.4 Å between the ends, so the energies may include a change in the stack itself.", "HSE06": 2.16, "HISS": 2.86, "r²SCAN": 2.27, "RPBE": 3.66}], "agreement": {"margin": 0.05, "all methods": {"on_each_member's_sign": {"agree": 5, "disagree": 0}, "on_each_pair's_order": {"agree": 8, "disagree": 1, "too_close_to_tell": 1}}, "HISS against HSE06": {"on_each_member's_sign": {"agree": 5, "disagree": 0}, "on_each_pair's_order": {"agree": 8, "disagree": 1, "too_close_to_tell": 1}, "mean_difference": 0.496, "mean_absolute_difference_as_percent_of_the_mean_size": 29.8, "mean_absolute_difference_in_changes_between_members_as_percent_of_their_mean_size": 30.8}, "r²SCAN against HSE06": {"on_each_member's_sign": {"agree": 5, "disagree": 0}, "on_each_pair's_order": {"agree": 10, "disagree": 0}, "mean_difference": 0.026, "mean_absolute_difference_as_percent_of_the_mean_size": 2.8, "mean_absolute_difference_in_changes_between_members_as_percent_of_their_mean_size": 8.9}, "RPBE against HSE06": {"on_each_member's_sign": {"agree": 5, "disagree": 0}, "on_each_pair's_order": {"agree": 9, "disagree": 1}, "mean_difference": 1.12, "mean_absolute_difference_as_percent_of_the_mean_size": 67.0, "mean_absolute_difference_in_changes_between_members_as_percent_of_their_mean_size": 55.5}}}]}